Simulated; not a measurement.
{"formula": "Cs2NaVCl6", "space_group": "Fm-3m", "property": "electric field gradients and quadrupole couplings", "method": {"name": "r²SCAN+U+rVV10 (U = 1 eV on V)", "program": "dft", "known_error": "In our tests on 74 crystals, none a known magnet or with a U, 83 quadrupole couplings lay typically 10% from the measured ones, but small ones can be far off, and in four salts with nearly degenerate d orbitals Fe's Mössbauer splittings were mostly 1.6 to 3 times too large."}, "notes": ["The gradients are for atoms at rest. Vzz is the tensor's principal value of largest size. A coupling is the size of eQVzz/h, for the isotope's tabulated quadrupole moment Q (Stone, IAEA, INDC(NDS)-0833, 2021).", "The gradients are those of the magnetic state, whose order, uneven filling of the orbitals or slight distortion can give a site a gradient or an asymmetry that the structure's symmetry forbids. Where it makes a site's atoms differ, the largest is given. An NQR line leaves out the hyperfine field of that order, which would split it.", "The remaining notes are on the crystal's structure and ground state.", "In our tests on five chlorides and bromides, the gap in r²SCAN with a U was up to 1.5 eV too narrow.", "r²SCAN+U+rVV10 can choose the wrong magnetic order, or give one to a crystal that really has none."], "caution": "The crystal's structure or ground state is in some doubt; see the notes after the results.", "structure": {"cell": {"a": 10.259}, "sites": [["Cs", "8c", 0.25, 0.25, 0.25], ["Na", "4a", 0, 0, 0], ["V", "4b", 0.5, 0.5, 0.5], ["Cl", "24e", 0.2664, 0, 0]], "relaxed_in": "r²SCAN+U+rVV10 (U = 1 eV on V)", "starting_structure": "a measured one from the Crystallography Open Database"}, "values": {"sites": {"Cs": {"Vzz_1e21_V_per_m2": 0.5, "asymmetry": 0.0, "isotope": "133Cs", "quadrupole_coupling_size_MHz": 0.041, "highest_NQR_line_MHz": 0.009}, "Na": {"Vzz_1e21_V_per_m2": 0.0}, "V": {"Vzz_1e21_V_per_m2": 7.36, "asymmetry": 0.0, "isotope": "51V", "quadrupole_coupling_size_MHz": 9.26, "highest_NQR_line_MHz": 1.98}, "Cl": {"Vzz_1e21_V_per_m2": 9.68, "asymmetry": 0.21, "Vzz_axis": "along ⟨100⟩ (towards a neighbouring V)", "isotope": "35Cl", "quadrupole_coupling_size_MHz": 19.1, "highest_NQR_line_MHz": 9.63}}}, "ground_state": {"method": "r²SCAN+U+rVV10", "program": "dft", "energy_above_hull_meV_per_atom": 0, "magnetic_order": "ferromagnetic", "kind_of_order_is_decided_in_this_method": false}, "notes_on_the_results": {"notes": ["By Löwdin's projections, Cl's p orbital along the axis of Vzz holds 1.76 electrons, and the two across it 1.87 each on average. These counts move charge from anions to cations, so they compare only between sites with like neighbours, and to about 0.03 electron. In our tests an imbalance of under 0.2 electron followed the gradient poorly.", "The remaining notes are on the crystal's structure and ground state.", "The magnetic order is undecided, since the lowest states are too close to rank with confidence. The spins lie 7.3 Å or more apart and hardly couple, so they would be paramagnetic at all but the lowest temperatures.", "The gap depends on the order: in r²SCAN+U+rVV10 and on the same k-points, another state, with opposed spins and no net moment, has a gap that is 0.11 eV wider.", "The electrons with a U may settle in several states, and this is the lowest that a search found in this cell."]}, "run_times": {"this_property": ["r²SCAN+U+rVV10 single point with electric field gradients (10 atoms, 6×6×6 k-mesh, spin-polarised): 14 s on 16 vCPUs (AMD EPYC).", "r²SCAN+U+rVV10 single point (10 atoms, 6×6×6 k-mesh, spin-polarised): 17 s on 16 vCPUs (AMD EPYC).", "Together these used 8.3 vCPU-minutes."]}}